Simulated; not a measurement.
{"formula": "InCrAsO6", "space_group": "P4_2nm", "property": "refractive index and optical absorption", "method": {"name": "r²SCAN+U by independent particles, moved to HSE06's gap, without excitons, local fields, phonons or spin–orbit coupling", "program": "dft", "known_error": "We have no test on magnets, and in our tests on 54 other crystals with direct gaps over 1.2 eV, it missed the refractive index measured below the gap by 3% on average."}, "notes": ["Spin–orbit coupling, which is left out, may change the gap and this spectrum.", "HSE06 can hold up moments and open a false gap in a compound that is really a metal, as many with one d electron or a mixed valence are.", "The onsets share the error of HSE06's gap. In our tests on 44 magnetic insulators of 3d metals, HSE06 missed the measured gap, mostly an edge of absorption, by 0.7 eV on average, and was usually too wide.", "The remaining notes are on the crystal's structure and ground state.", "r²SCAN+U can choose the wrong magnetic order, or give one to a crystal that really has none."], "caution": "Some of these results are doubtful; see the notes after them.", "structure": {"cell": {"a": 4.548, "c": 9.026}, "sites": [["In", "2a", 0, 0, 0], ["Cr", "2a", 0, 0, 0.3306], ["As", "2a", 0, 0, 0.6638], ["O", "4c", 0.1767, 0.1767, 0.5041], ["O", "4c", 0.2036, 0.2036, 0.8133], ["O", "4c", 0.2166, 0.2166, 0.1777]], "relaxed_in": "r²SCAN+U (U = 1 eV on Cr)", "starting_structure": "a calculated one from the Alexandria database"}, "values": {"refractive_index_at_long_wavelengths": 2.44, "electronic_permittivity": 5.98, "refractive_index_at_589_nm": 2.75, "refractive_index_at_589_nm_by_polarisation": {"across c": 2.88, "along c": 2.49}, "birefringence_at_long_wavelengths": 0.076, "birefringence_at_589_nm": 0.388, "abbe_number": null, "onset_of_direct_absorption_at_1_per_μm_eV": 1.75, "onset_above_band_gap_eV": 0.03, "onset_of_direct_absorption_at_10_per_μm_eV": 1.98, "direct_absorption_at_589_nm_per_μm": 25, "efficiency_of_an_ideal_solar_cell_0.5_μm_thick_by_direct_absorption_percent": 27.7}, "ground_state": {"method": "r²SCAN+U", "program": "dft", "energy_above_hull_meV_per_atom": 127, "magnetic_order": "ferromagnetic"}, "notes_on_the_results": {"notes": ["Every transition is moved up by 1.32 eV, which makes the least direct gap 1.72 eV, as in HSE06. That is also its band gap.", "The transition across r²SCAN+U's least direct gap, at Γ, is forbidden or nearly so: its Kane energy 2|p|²/m is under 0.01 eV. The first transition at that point whose mean Kane energy is 1 eV or more lies 2.90 eV higher.", "The polarisations' onsets lie close together: their spread, from where one reaches 1 per μm to where all do, is 0.06 eV.", "Up to 9 eV, the mean ε₂, smoothed by 0.1 eV, has peaks of 4.7 at 2.1 eV, 6.2 at 2.5 eV, 3.9 at 4.8 eV and 4.8 at 6.7 eV.", "Light of 589 nm lies above the direct gap, so the index there is the real part of a complex one, which we haven't tested and which can change fast with the wavelength. The mean index doesn't rise from 656 nm to 486, where it is 3.10 and 2.65, so it has no Abbe number.", "Sunlight (AM1.5G) offers 21.9 mA/cm² above the band gap of 1.72 eV, of which a film 500 nm thick on a mirror, with no reflection at its front, absorbs 21.2. With only the radiative loss of a perfect absorber with that gap, a film's efficiency would be 27.7%. That is as uncertain as the absorption near the edge.", "The shift exceeds the gap that it corrects, so the strength of the absorption near the edge is uncertain. Where that absorption is strong, the index is uncertain too, even at long wavelengths. In a magnet one shift for all transitions is crude, and those within an ion's own shell, which colour many such crystals, are missing.", "The remaining notes are on the crystal's structure and ground state.", "In our tests on oxides of tetravalent or pentavalent Cr, so narrow a gap in r²SCAN with a U was typically a quarter of HSE06's. So it may be several times too narrow, though the only one that we could set against measurement was too wide."]}, "run_times": {"this_property": ["HSE06 single point with band energies (18 atoms, 75 k-points, bands at 5 k-points, spin-polarised): 58 s on 16 vCPUs (AMD EPYC).", "r²SCAN+U single point with independent-particle optics (18 atoms, 256 k-points, 136 bands, k·p interpolation between the k-points, spin-polarised): 52 s on 16 vCPUs (AMD EPYC).", "r²SCAN+U single point with independent-particle optics (18 atoms, 256 k-points, 1 k-point for the optics, 31 empty bands, spin-polarised): 35 s on 16 vCPUs (AMD EPYC).", "Together these used 39 vCPU-minutes."]}}